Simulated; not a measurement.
{"formula": "Mg2SnO4", "space_group": "Fd-3m", "property": "band gap", "method": {"name": "HSE06, without phonons or spin–orbit coupling, but for the values that name the coupling", "program": "dft", "known_error": "In our tests on 31 oxides and halides of Zn, Cd, Ga, In, Ge, Sn or Sb, HSE06's gap was nearly always narrower than the measured one, by 0.55 eV on average."}, "notes": ["The change that spin–orbit coupling makes to the gap is from HSE06 made self-consistent with it."], "caution": "The crystal's structure or ground state is in some doubt; see the notes after the results.", "structure": {"origin_choice": 2, "cell": {"a": 8.572}, "sites": [["Mg", "16c", 0, 0, 0], ["Sn", "8b", 0.375, 0.375, 0.375], ["O", "32e", 0.2424, 0.2424, 0.2424]], "relaxed_in": "r²SCAN", "starting_structure": "a calculated one from the Alexandria database"}, "values": {"band_gap_eV": 3.77, "gap_type": "direct", "valence_top_at": "Γ", "conduction_bottom_at": "Γ", "least_direct_gap_eV": 3.77, "band_gap_with_spin_orbit_eV": 3.76, "least_direct_gap_with_spin_orbit_eV": 3.76}, "ground_state": {"method": "r²SCAN", "program": "dft", "energy_above_hull_meV_per_atom": 37, "band_gap_eV": 2.73, "band_gap_with_spin_orbit_eV": 2.72, "magnetic_order": "none"}, "notes_on_the_results": {"notes": ["The remaining notes are on the crystal's structure and ground state.", "The crystal lies 37 meV per atom above another structure of this formula, one from Alexandria in space group P4_122."]}, "run_times": {"this_property": ["HSE06 single point, 2 runs (14 atoms): 7 s (3×3×3 k-mesh) and 10 s (4×4×4 k-mesh) on 16 vCPUs (AMD EPYC).", "HSE06+SOC single point (14 atoms, 3×3×3 k-mesh): 32 s on 16 vCPUs (AMD EPYC).", "Together these used 13 vCPU-minutes."]}}